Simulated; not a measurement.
{"formula": "FeSeBr7", "space_group": "Pc", "property": "Bader charges", "method": {"name": "r²SCAN+U+rVV10 (U = 2.5 eV on Fe), with Bader's analysis of the density", "program": "our DFT code", "known_error": "In our tests on over 100 crystals, our DFT code's and VASP's mean charges of an element differed by 0.01 e in the median, and by about 0.3 e at most, in perchlorates, where our DFT code's match a calculation with all the electrons."}, "notes": ["Sites are numbered by element in the order of the structure's list, and are given only where an element's atoms differ by 0.05 e or more.", "A Bader charge is not an oxidation state: in a salt it's usually smaller, and in an alloy it also counts how the atoms share the space.", "Our own script averages the atoms' charges, and gives any maximum of the density on a bond between two like atoms of a non-metal or metalloid to those atoms.", "The remaining notes are on the crystal's structure and ground state.", "In our tests on five chlorides and bromides, the gap in r²SCAN with a U was up to 1.5 eV too narrow.", "r²SCAN+U+rVV10 can choose the wrong magnetic order, or give one to a crystal that really has none."], "values": {"mean_charges_e": {"Fe": 1.41, "Se": 0.8, "Br": -0.32}, "charges_of_unlike_sites_e": {"Br1": -0.1, "Br2": -0.48, "Br3": -0.09, "Br4": -0.12, "Br5": -0.46, "Br6": -0.48, "Br7": -0.49}, "mean_basin_volumes_Å3": {"Fe": 12.3, "Se": 18.0, "Br": 37.2}}, "structure": {"cell": {"a": 6.508, "b": 6.448, "c": 14.611, "beta": 100.38}, "sites": [["Fe", "2a", 0, 0.0054, 0], ["Se", "2a", 0.2778, 0.4242, 0.1637], ["Br", "2a", 0.1246, 0.3704, 0.765], ["Br", "2a", 0.3412, 0.1282, 1.0017], ["Br", "2a", 0.4726, 0.1954, 0.2712], ["Br", "2a", 0.5492, 0.3621, 0.6342], ["Br", "2a", 0.7789, 0.1488, 0.8703], ["Br", "2a", 0.9043, 0.1263, 0.1394], ["Br", "2a", 0.9779, 0.3573, 0.4922]], "relaxed_in": "r²SCAN+U+rVV10 (U = 2.5 eV on Fe)", "starting_structure": "a measured one from the Crystallography Open Database"}, "ground_state": {"method": "r²SCAN+U+rVV10", "program": "our DFT code", "energy_above_hull_meV_per_atom": 18, "magnetic_order": "antiferromagnetic"}, "notes_on_the_results": {"notes": ["The basins leave out 4% of the cell, where the density is under 0.001 electrons per bohr³."]}, "run_times": {"this_property": ["Our DFT code, r²SCAN+U+rVV10 single point with Bader charges (36 atoms, 36 k-points, spin-polarised): 4.4 min on 16 vCPUs (AMD EPYC)."]}}